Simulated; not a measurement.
{"title": "Diffusion of Fe through Ti₂AlC, by Al vacancies", "series": ["Fe in conducting carbides, on a metal's site", "Guests in Ti₂AlC, on the Al site"], "method": "Plane-wave PAW DFT in our DFT code, in a neutral periodic cell of the ideal crystal, of fixed size, at 0 K, with no zero-point energy or spin–orbit coupling. The learned potential PET-OMat-S 1.0 proposed starting structures, and gives none of the values. r²SCAN relaxed them with quicker settings: a 2×2×2 k-mesh, a smearing of 0.2 eV, coarser grids, larger cores for a host's late metals, and plane waves that fade out around 390 eV. r²SCAN's energies are single points at those structures, on a 6×6×5 mesh (interpolated from a coarser one) with that cutoff at 510 eV and a search for lower electronic and magnetic states, and are extrapolated from a smearing of 0.1 eV to none. PBEsol, RPBE and optB86b-vdW gave single points on the coarse mesh, with spin only where r²SCAN has moments and with those structures stretched to each one's own lattice, and take r²SCAN's correction for the mesh.", "search": "The potential found 10 forms and tried 46 paths between them. r²SCAN then made 6 relaxations, screened the saddles that could matter by single points, and made 4 climbing-image elastic bands, from bent starts. No saddle's vibrations were calculated. The search allows one vacancy, within 6.1 Å of the guest, and at most one host atom on a wrong site, so it leaves out clusters of vacancies. This is diffusion through the perfect lattice, while in a real film grain boundaries are often much faster.", "definitions": "The migration barrier is the highest saddle of the lowest path found on which the guest can travel without end, over the defect's lowest form. The pair has to travel as a whole, so the vacancy must also get round the guest, or leave it and come back. A binding energy is positive where the two attract. The activation energies are the highest saddle over the lone guest on its site, with and without the cost of making the vacancy, and hold at low temperature while few guests are paired. But where a vacancy costs less than the binding energy, most guests on these sites are paired in equilibrium, so the one with equilibrium vacancies counts from the pair, and equals the migration barrier. Clusters aren't allowed for. A guest that prefers another sort of site has to pay that difference too. A removed host atom joins its own pure element (hexagonal close-packed Ti; face-centred cubic Al; diamond), so energies for different sites aren't for one equilibrium. A relaxation volume is by how much the defect would swell the crystal at a fixed shape (which the bulk modulus also assumes), and directions are on the conventional cell's three axes.", "known_errors": "Against measurements, the main method's activation energies with equilibrium vacancies, taken at a pure element's chemical potential or midway between the two and not at these records' narrower limits, were 51% off on average (2.25 eV, and at worst 101% too high, for Mo in MoSi₂) for 10 cases in TiC, ZrC, NbC, NiAl, MoSi₂, TiSi₂, CoSi₂ and TiN, and 9 were too high. That misses our mark for the values. The other functionals erred alike. The cell's size and the search's limits explain a part. The rest, which wasn't tested, is probably that real samples are off stoichiometry, and diffuse by clusters of defects or along boundaries. So diffusion in a real film may be many decades faster. The barrier wasn't checked apart from the other terms. In tests, a final mesh 1.6 times as dense moved 9 barriers by 0.01 eV on average (0.4% of their size, and 0.03 eV at most), and 21 vacancies' formation energies by 0.03 eV on average (1.4% of their size, and 0.13 eV at most). Cells of twice the size moved 14 barriers by 0.09 eV on average (3.0% of their size, and 0.39 eV at most), and 12 vacancies' formation energies by 0.07 eV on average (2.3% of their size, and 0.29 eV at most). VASP in our DFT code's place moved 7 barriers by 0.01 eV on average (0.3% of their size, and 0.02 eV at most), and 4 vacancies' formation energies by 0.01 eV on average (0.3% of their size, and 0.02 eV at most). The search can miss a lower path or form. Of 53 routes that a test searched again, twice as hard and with other potentials, 4 ended with a saddle or a resting form over 0.1 eV lower, and 2 with one that much higher, by up to 23% of the barrier. Binding energies are less sure in proportion. The denser mesh moved 7 of them by 0.03 eV on average (9% of their size, and 0.06 eV at most), and the larger cells moved 10 by 0.04 eV (10%, and 0.14 eV at most).", "host": {"name": "Ti₂AlC", "structure": "layered MAX phase", "space_group": "P6_3/mmc (194)", "r²SCAN lattice constants, Å": [3.055, 3.055, 13.717], "r²SCAN bulk modulus, GPa": 147, "supercell": "128 sites, at least 12.22 Å from their images", "formation energy, eV per atom": {"r²SCAN": -0.83, "PBEsol": -0.77, "RPBE": -0.74, "optB86b-vdW": -0.77}, "r²SCAN mean Bader charges, e": {"Ti": 1.45, "Al": -0.82, "C": -2.07}}, "values": {"migration barrier, eV": {"r²SCAN": 0.83, "PBEsol": 0.89, "RPBE": 0.8, "optB86b-vdW": 0.82}, "vacancy's formation energy, eV": {"against pure Al": {"r²SCAN": 3.05, "PBEsol": 3.01, "RPBE": 2.76, "optB86b-vdW": 3.0}}, "activation energy with equilibrium vacancies, eV": {"against pure Al": {"r²SCAN": 3.78, "PBEsol": 3.75, "RPBE": 3.44, "optB86b-vdW": 3.69}}, "binding energy of the lowest pair, eV": {"r²SCAN": 0.1, "PBEsol": 0.15, "RPBE": 0.12, "optB86b-vdW": 0.13}, "activation energy at a fixed concentration of vacancies, eV": {"r²SCAN": 0.73, "PBEsol": 0.73, "RPBE": 0.68, "optB86b-vdW": 0.69}, "r²SCAN binding energy of a pair 5.29 Å apart, eV": 0.07, "the path's highest hop that moves the guest": {"in which": "the guest moves 3.66 Å", "its top over the lowest pair, eV": {"r²SCAN": 0.43, "PBEsol": 0.44, "RPBE": 0.4, "optB86b-vdW": 0.39}}, "directions": "That barrier is for travel within the (0 0 1) plane or any equivalent. No way in all three dimensions was established. A vacancy that goes further than 6.1 Å from the guest wasn't tried, and might open more directions at that barrier.", "agreement": "r²SCAN, PBEsol, RPBE and optB86b-vdW put the migration barrier from 0.80 to 0.89 eV, a spread of 11% of r²SCAN's value."}, "rates": {"about": "Each is log₁₀ of a rate in s⁻¹, as ν exp(−E/kT) with that functional's energy. ν is 3.7 THz, the frequency in a sine-shaped well of the limiting hop's r²SCAN height, length and mass. That leaves out the entropy and the number of equivalent hops, which can add two or more decades, and an error of 0.1 eV is 0.75 decades at 400 °C.", "one pair's passages over the highest saddle": {"100 °C": {"r²SCAN": 1.4, "PBEsol": 0.6, "RPBE": 1.8, "optB86b-vdW": 1.5}, "400 °C": {"r²SCAN": 6.4, "PBEsol": 5.9, "RPBE": 6.6, "optB86b-vdW": 6.5}, "800 °C": {"r²SCAN": 8.7, "PBEsol": 8.4, "RPBE": 8.8, "optB86b-vdW": 8.7}}}, "the lowest form, in r²SCAN": {"form": "The guest is on a site of Al, 0.34 Å from its centre. Empty site: Al (3.4 Å from the guest).", "guest's nearest atoms' distances, Å": {"Al": [2.77, 2.79, 2.99, 3.05, 3.4], "Ti": [2.78, 2.78, 2.8, 2.81, 3.03, 3.04]}, "guest's Bader charge, e": -1.06, "guest's Bader volume, Å³": 23.4, "guest's moment, μB": 2.92, "relaxation volume, Å³": -2.4, "atoms around the guest (x y z from it, Å)": "Al -1.24 2.47 0.01; Ti 0.27 1.57 -2.27; Ti 0.27 1.57 2.28; Al -2.79 -0.20 0.01; Ti -1.25 -1.06 -2.26; Ti -1.25 -1.06 2.28; Al 1.78 2.41 0.01; Ti 1.78 -1.02 -2.23; Ti 1.78 -1.02 2.24; Al -1.26 -2.78 0.01; Al 3.39 -0.10 0.01"}, "the highest saddle, in r²SCAN": {"on a hop in which": "an atom of Al moves 3.27 Å", "that atom's nearest atoms' distances, Å": {"Al": [2.58], "Ti": [2.67, 2.67, 3.06, 3.06, 3.07, 3.07], "Fe": [2.76]}, "guest's nearest atoms' distances, Å": {"Al": [2.76, 3.04, 3.06, 3.22, 3.23], "Ti": [2.77, 2.77, 2.95, 2.95, 2.96, 2.96]}, "guest's moment, μB": 2.8, "relaxation volume, Å³": -0.5, "atoms around the guest (x y z from it, Å)": "Al 2.37 -1.40 0.00; Ti 1.28 -0.75 2.34; Ti 1.28 -0.75 -2.34; Ti -0.21 1.86 2.28; Ti -0.21 1.86 -2.28; Ti -1.73 -0.77 2.28; Ti -1.73 -0.77 -2.28; Al 1.27 2.76 0.00; Al -1.78 -2.49 0.00; Al -1.73 2.72 0.00; Al -3.23 0.12 0.00"}, "path": {"about": "Energies here are r²SCAN's with the quicker settings, over form A, which is the lowest with the final ones. These hops can be repeated without end, and each round advances the guest by 2.65 Å along [1 2 0] on average.", "forms": {"A": {"energy, eV": 0.0, "form": "The guest is on a site of Al, 0.34 Å from its centre. Empty site: Al (3.4 Å from the guest)."}}, "hops": [{"from": "A", "to": "A", "in which": "the guest moves 3.66 Å", "top, eV": 0.44}, {"from": "A", "to": "A", "in which": "an atom of Al moves 3.09 Å", "top, eV": 0.48}, {"from": "A", "to": "A", "in which": "an atom of Al moves 3.27 Å", "top, eV": 0.83}]}, "run_times": ["r²SCAN relaxation of the perfect supercell, in our DFT code (128 atoms): 74 s on 16 vCPUs (AMD EPYC).", "r²SCAN single points at the full cutoff, on the fine mesh with a search for lower electronic states, and on the coarse mesh, in our DFT code, 2 runs (127 to 128 atoms): 568 to 589 s each on 32 vCPUs (Intel Xeon).", "single points in PBEsol, RPBE, optB86b-vdW, in our DFT code, 2 runs (127 to 128 atoms): 221 to 306 s each on 8 vCPUs (AMD EPYC).", "relaxations of a reference crystal or molecule in each functional, in our DFT code, 10 runs (1 to 8 atoms): 5 to 60 s each on 8 vCPUs (AMD EPYC, Intel Xeon).", "a search for forms and paths with the learned potential PET-OMat-S 1.0, which only proposes structures (127 atoms): 732 s on 8 vCPUs (AMD EPYC).", "a stretch of the search for the lowest path, which is many r²SCAN relaxations and elastic bands, in our DFT code (127 atoms): 394 s on one H100.", "r²SCAN single points at the full cutoff, on the fine mesh with a search for lower electronic states, and on the coarse mesh, in our DFT code, 6 runs (127 to 128 atoms): 39 to 72 s each on one H100.", "single points in PBEsol, RPBE, optB86b-vdW, in our DFT code, 2 runs (127 to 128 atoms): 30 to 168 s each on one H100.", "a search for single sites' forms with the learned potential PET-OMat-S 1.0, which only proposes structures, 2 runs (127 to 128 atoms): 104 to 171 s each on 4 vCPUs (AMD EPYC, Intel Xeon).", "r²SCAN relaxations of one site, in our DFT code, 2 runs (127 to 128 atoms): 98 to 516 s each on 8 vCPUs (AMD EPYC, AMD EPYC 9755)."]}